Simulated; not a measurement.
{"formula": "SrPdCuSb2", "space_group": "P4/nmm", "property": "relaxed structure and formation energy", "method": {"name": "r²SCAN", "program": "dft", "known_error": "On compounds other than oxides and halides in our tests, it missed measured formation enthalpies by 0.06 eV per atom and volumes by 1.6% on average. Its competing phases and elements may have used any of our builds. Put on one zero, their energies agreed within 0.13 meV per atom in nine of ten, but about one magnetic run in fifty ended in another state."}, "notes": ["A learned potential took the relaxation's first steps, and DFT finished it. No distortion of lower symmetry was looked for, except any that an order of spins or orbitals brings, so the crystal may be unstable against one.", "The values with spin–orbit coupling rest on a further run, with no atom moved. All the others leave it out.", "The hull is built from a list of measured and predicted phases of these elements, in the same method. Most of those were relaxed by a learned potential and then loosely by DFT, which in a few left the potential's cell as it was.", "In our tests the cohesive energies of 22 transition metals missed by 0.4 eV per atom on average, and a compound carries its elements' errors in proportion.", "The states at the Fermi level are averaged over about 0.1 eV.", "A label such as Sb1 counts that element's sites, in the structure's order.", "The formation energy is relative to fcc Sr (ferromagnetic in r²SCAN, unlike the real metal; the moments lower that metal by about 8 meV per Sr atom), fcc Pd (ferromagnetic in r²SCAN, unlike the real metal; the moments lower that metal by about 10 meV per Pd atom), fcc Cu and rhombohedral Sb.", "Our list of phases has no other structure of this formula, so none was compared."], "values": {"formation_energy_eV_per_atom": -0.648, "energy_above_hull_meV_per_atom": 31, "cohesive_energy_eV_per_atom": 3.62, "band_gap_eV": 0.0, "states_at_fermi_level_per_eV_per_atom": 0.38, "unenhanced_sommerfeld_coefficient_mJ_per_K2_per_mol_of_atoms": 0.9, "density_g_per_cm3": 7.26, "volume_Å3_per_atom": 22.93, "magnetic_order": "none", "formation_energy_with_spin_orbit_eV_per_atom": -0.645, "band_gap_with_spin_orbit_eV": 0.0, "states_at_fermi_level_with_spin_orbit_per_eV_per_atom": 0.39, "dimensions_of_bonding": 3, "is_polar": false, "nearest_neighbours_Å": {"Cu–Sb": 2.57, "Pd–Sb": 2.7, "Sr–Pd": 3.44}, "neighbours": {"Sr": "4 Pd at 3.44 Å, 8 Sb (4 at 3.52 and 4 at 3.58 Å) and 4 Cu at 3.60 Å [1 more Sb at 3.86 Å]", "Pd": "4 Sb at 2.70 Å, 4 Pd at 3.31 Å and 4 Sr at 3.44 Å", "Cu": "5 Sb (1 at 2.57 and 4 at 2.68 Å) and 4 Sr at 3.60 Å", "Sb1": "4 Cu at 2.68 Å, 4 Sb at 3.31 Å and 4 Sr at 3.58 Å", "Sb2": "1 Cu at 2.57 Å, 4 Pd at 2.70 Å and 4 Sr at 3.52 Å [1 more Sr at 3.86 Å]"}, "lowest_mixture_of_other_formulas": [{"formula": "SrCuSb", "space_group": "P6_3/mmc", "share_of_atoms": 0.4, "formation_energy_eV_per_atom": -0.835, "structure_is_from": "the Materials Project"}, {"formula": "SrPd2Sb2", "space_group": "P4/nmm", "share_of_atoms": 0.333, "formation_energy_eV_per_atom": -0.828, "structure_is_from": "the Materials Project"}, {"formula": "PdSb2", "space_group": "Pa-3", "share_of_atoms": 0.2, "formation_energy_eV_per_atom": -0.344, "structure_is_from": "the Materials Project"}, {"formula": "Cu", "share_of_atoms": 0.067}], "energy_above_that_mixture_meV_per_atom": 31}, "structure": {"origin_choice": 2, "cell": {"a": 4.687, "c": 10.438}, "sites": [["Sr", "2c", 0.25, 0.25, 0.241], ["Pd", "2a", 0.75, 0.25, 0], ["Cu", "2c", 0.25, 0.25, 0.6253], ["Sb", "2b", 0.75, 0.25, 0.5], ["Sb", "2c", 0.25, 0.25, 0.8712]], "relaxed_in": "r²SCAN", "before_relaxation": {"source": "a calculated one from the Open Quantum Materials Database", "space_group": "P4/nmm", "origin_choice": 2, "cell": {"a": 4.699, "c": 10.583}, "sites": [["Sr", "2c", 0.25, 0.25, 0.241], ["Pd", "2a", 0.75, 0.25, 0], ["Cu", "2c", 0.25, 0.25, 0.628], ["Sb", "2b", 0.75, 0.25, 0.5], ["Sb", "2c", 0.25, 0.25, 0.8717]]}}, "notes_on_the_results": {"notes": ["No lower state came from starting with parallel or opposed spins."]}, "run_times": {"relaxation_and_ground_state": ["The learned potential PET-MAD, first guess at the structure, which DFT may not use (10 atoms): 14 s on 4 vCPUs (AMD EPYC).", "r²SCAN single point, 7 runs (10 atoms): from 9 s (144 k-points, light settings) to 28 s (144 k-points, spin-polarised, light settings) on 4 vCPUs (Intel Xeon), summing to 2.0 min.", "r²SCAN single point, 3 runs (20 atoms, 72 k-points, spin-polarised, light settings): 9 to 16 s each on 16 vCPUs (AMD EPYC), summing to 37 s.", "r²SCAN relaxation (10 atoms, 192 k-points, 4 steps): 7 s on 16 vCPUs (AMD EPYC).", "r²SCAN single point with band energies (10 atoms, 196 k-points, bands at 121 k-points): 10 s on 16 vCPUs (AMD EPYC).", "r²SCAN single point with density of states (10 atoms, 72 k-points, 576-point k-mesh for the density of states): 18 s on 4 vCPUs (Intel Xeon).", "r²SCAN+SOC single point with density of states (10 atoms, 72 k-points, 576-point k-mesh for the density of states): 21 s on 16 vCPUs (Intel Xeon).", "Together these used 30 vCPU-minutes."]}}